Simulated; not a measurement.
{"formula": "Na2SnGeBr6", "space_group": "R3", "property": "refractive index and optical absorption", "method": {"name": "r²SCAN+rVV10 by independent particles, moved to HSE06's gap, without excitons, local fields, phonons or spin–orbit coupling", "program": "dft", "known_error": "In our tests on 54 crystals with direct gaps over 1.2 eV, it missed the refractive index measured below the gap by 3% on average, while Abbe numbers were about a quarter too high, and absorption near the edge was often only half the measured."}, "notes": ["The onsets share the error of HSE06's gap. In our tests on 31 oxides and halides of Zn, Cd, Ga, In, Ge, Sn or Sb, HSE06's gap was nearly always narrower than the measured one, by 0.55 eV on average.", "If this is a halide perovskite, its gap with the coupling is far too narrow: in our tests by 0.5 eV with germanium, and in static cubic cells by 1.1 to 2.1 with tin and 1.5 with lead.", "The remaining notes are on the crystal's structure and ground state.", "The gap of a halide in r²SCAN+rVV10 is typically 25 to 35% too narrow, by our tests.", "With spin–orbit coupling a gap in r²SCAN+rVV10 is usually too narrow, so it needn't be nearer the real one than the gap without."], "caution": "Some of these results are doubtful; see the notes after them.", "values": {"refractive_index_at_long_wavelengths": 2.04, "electronic_permittivity": 4.14, "refractive_index_at_589_nm": 2.15, "refractive_index_at_589_nm_by_polarisation": {"across c": 2.15, "along c": 2.14}, "birefringence_at_long_wavelengths": 0.005, "birefringence_at_589_nm": 0.01, "abbe_number": 11, "onset_of_direct_absorption_at_1_per_μm_eV": 3.19, "onset_above_band_gap_eV": 0.04, "onset_of_direct_absorption_at_10_per_μm_eV": 3.61, "direct_absorption_at_589_nm_per_μm": 0, "efficiency_of_an_ideal_solar_cell_0.5_μm_thick_by_direct_absorption_percent": 2.8}, "structure": {"cell": {"a": 7.408, "c": 20.181}, "sites": [["Na", "3a", 0, 0, 0], ["Na", "3a", 0, 0, 0.4902], ["Sn", "3a", 0, 0, 0.1803], ["Ge", "3a", 0, 0, 0.6704], ["Br", "9b", -0.0019, 0.2995, 0.0977], ["Br", "9b", 0.0263, 0.7265, 0.5972]], "relaxed_in": "r²SCAN+rVV10", "starting_structure": "a calculated one from the Alexandria database"}, "ground_state": {"method": "r²SCAN+rVV10", "program": "dft", "energy_above_hull_meV_per_atom": 30, "magnetic_order": "none"}, "notes_on_the_results": {"notes": ["Every transition is moved up by 0.45 eV, which makes the least direct gap 3.18 eV, as in HSE06. The band gap in HSE06 is 3.15 eV, and without phonons nothing is absorbed between the two.", "The transition across r²SCAN+rVV10's least direct gap, at Γ, is allowed: its Kane energy 2|p|²/m is 3.10 eV, as a mean over polarisations (4.6 across c and 0.00 along c). That is summed over the 2 transitions within about 0.03 eV of the lowest.", "Some polarisation reaches 1 per μm at 3.18 eV, and at 3.41 eV all of them do, a spread of 0.23 eV. By axis, it is first reached at 3.18 eV across c and 3.41 eV along c.", "Up to 10 eV, the mean ε₂, smoothed by 0.1 eV, has peaks of 4.6 at 4.2 eV and 6.1 at 5.9 eV.", "Sunlight (AM1.5G) offers 1.2 mA/cm² above the band gap of 3.15 eV, of which a film 500 nm thick on a mirror, with no reflection at its front, absorbs 1.1. With only the radiative loss of a perfect absorber with that gap, a film's efficiency would be 2.8%.", "Spin–orbit coupling, which is left out, narrows the least direct gap by 0.17 eV, and may move the onsets by as much."]}, "run_times": {"this_property": ["HSE06 single point with band energies (10 atoms, 3×3×3 k-mesh, bands at 3 k-points): 16 s on 16 vCPUs (AMD EPYC).", "r²SCAN+rVV10 single point with independent-particle optics (10 atoms, 4×4×4 k-mesh, 100 bands, k·p interpolation between the k-points): 33 s on 4 vCPUs (Intel Xeon).", "r²SCAN+rVV10 single point with independent-particle optics (10 atoms, 4×4×4 k-mesh, 1 k-point for the optics, 24 empty bands): 39 s on 4 vCPUs (AMD EPYC).", "Together these used 9.1 vCPU-minutes."]}}